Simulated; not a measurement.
{"formula": "FeGa3", "space_group": "P4_2/mnm", "property": "point defect", "of": {"defect": "Ga vacancy", "site": ["Ga", "4c", 0, 0.5, 0]}, "method": {"name": "HSE06 supercell at one k-point, with the atoms held where r²SCAN left them after a search in PBEsol, and corrected for its size", "program": "VASP 6.6.1, with our DFT code for the band gap and the permittivities, and pydefect 0.10.1 for the correction", "known_error": "This sort of defect wasn't checked systematically, but donors' levels deeper than 0.1 eV were 0.3 eV from measured ones on average, and anion vacancies' 0.5 eV."}, "notes": ["Each charge's spin was chosen in PBEsol, at a k-point that splits degenerate levels, so a higher one may be the true one.", "HSE06 may make the gap of a non-magnetic compound of Fe far too wide, as it does pyrite's by over 1 eV, so levels may lie nearer one edge or both than is given.", "The remaining notes are on the crystal's structure and ground state.", "In an intermetallic compound, boride, carbide or silicide of a transition metal, the gap in r²SCAN can be too wide as well as too narrow."], "caution": "Some of these results are doubtful; see the notes after them.", "values": {"host_band_gap_eV": 0.97}, "structure": {"cell": {"a": 6.185, "c": 6.495}, "sites": [["Fe", "4f", 0.157, 0.157, 0], ["Ga", "4c", 0, 0.5, 0], ["Ga", "8j", 0.3447, 0.3447, 0.2637]], "relaxed_in": "r²SCAN", "starting_structure": "a measured one from the Crystallography Open Database"}, "ground_state": {"method": "r²SCAN", "program": "our DFT code", "energy_above_hull_meV_per_atom": 0, "magnetic_order": "none"}, "notes_on_the_results": {"notes": ["Charges from +3 to −1 were calculated, in a supercell of 64 atoms whose images lie 10.9 Å apart. There, at one mean-value k-point, away from Γ, VASP relaxed 17 defect structures with PBEsol, and then, with r²SCAN, the best at each charge that the defect held. A relaxation stops, often at its first step in the second functional, once it is predicted to gain under 4 meV more in the first or 8 meV in the second, and that gain is counted. One that runs out of steps may have up to 50 meV left. The size correction (after Kumagai and Oba) uses a static permittivity of 37 to 44 by axis. Of two sites it is on the one that is lowest at a charge of +1, by 0.34 eV in PBEsol. Its other charges were started only there, and on another site its levels may differ.", "VASP then ran HSE06 on four of the defect's structures and on the perfect cell, with the atoms held. Those are the states that were stable in r²SCAN or might become so, and the hybrid hasn't tested any other charge. The valence-band top is the perfect cell's highest level, moved by r²SCAN's step from its k-point to the true top, and the gap of 1.0 eV is HSE06's by our DFT code.", "In a hybrid, at least one of this crystal's defects came out stable throughout the gap with its spin spread over many atoms. So the host's own atoms probably take moments in any cell that has spin, which then lies far too low beside those that were run without it. No charge or level here is settled.", "As the Fermi level rises through the gap, the defect's charge seems to go from +3 to 0. (+3/0) isn't settled: at a charge of +2, a further electron may well be held like the one before it, but this method can't show by how much. The charge of 0 may not be stable at all, since the state at a charge of +1 may lie lower. No negative state was found to be stable in the gap.", "Counting from the valence-band top, the study from r²SCAN's energies, in the same gap, has (+3/+2) at 0.38 eV; (+2/0) unsettled at 0.51 eV. Not all of that study's levels are settled.", "At a charge of 0, with three unpaired electrons, its 2 nearest Fe (at first 2.33 Å away) move about 0.05 Å outwards, and its 4 nearest Ga (at first 2.80 Å away) move about 0.05 Å inwards. At a charge of +3, with six unpaired electrons, its 2 nearest Fe (at first 2.33 Å away) move about 0.15 Å outwards, and its 4 nearest Ga (at first 2.80 Å away) move about 0.1 Å inwards.", "At a charge of 0, HSE06 leaves a force of 1.4 eV/Å, net of any in the perfect cell, on an atom, so that state might gain up to some tenths of an eV by relaxing. At a charge of 0 a carrier has a wide orbital, which in so small a cell gains up to 0.13 eV too much by exchange with itself, so it may be bound that much less.", "These further numbers aren't settled. By HSE06's own states, at +3, +2, +1 and 0, (+3/0) lies 0.21 eV below the conduction-band bottom, (+3/+2) lies 0.23 eV inside the conduction band and (+2/+1) lies 5.44 eV inside the conduction band. A level so far inside a band says little of the defect, since one of its two states is then far from the lowest at its charge. The energy of so spread an electron depends on the cell. At its one k-point, the perfect crystal's lowest empty level lies 0.34 eV above the conduction-band bottom, and the electron gains up to 0.13 eV by exchange with itself.", "The study in r²SCAN has these doubts, which the hybrid hasn't tested. A separate search, for the crystal's doping limits, found this defect lower, with a formation energy at the valence-band top of 4.32 eV at a charge of −3, though perhaps on another site. So a stable charge or a level may be missing or wrong here."]}, "run_times": {"this_property": ["Our DFT code, r²SCAN single point (16 atoms, 36 k-points): 9 s on 4 vCPUs (AMD EPYC).", "Our DFT code, HSE06 single point with band energies (16 atoms, 54 k-points, bands at 3 k-points): 88 s on 16 vCPUs (AMD EPYC).", "Our DFT code, r²SCAN single point with band energies (16 atoms, 5×5×5 k-mesh, bands at 4 k-points): 9 s on 4 vCPUs (AMD EPYC).", "Our DFT code, r²SCAN DFPT Γ-point phonons, permittivity and Born charges with their ground state (16 atoms, 5×5×5 k-mesh, 5×5×5 k-mesh for the density and further k-points of its own for the field's response): 75 s on 16 vCPUs (AMD EPYC).", "pydefect, finite-size charge corrections, 21 runs: 2 to 3 s each on 4 vCPUs, summing to 43 s.", "Its runs, timed or not, include those on the perfect crystal, and the semilocal search for the defect's structures."]}}